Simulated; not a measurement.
{"formula": "TmAl3(BO3)4", "space_group": "R32", "property": "lattice thermal conductivity", "of": {"temperature_K": 300}, "method": {"name": "the phonons' Boltzmann equation with three-phonon, four-phonon and isotope scattering, and wave-like tunnelling between branches, on forces from r²SCAN", "program": "Our DFT code, phono3py 4.13 and FourPhonon 1.3, with our own scripts for the force constants", "known_error": "In our test of r²SCAN near 300 K on 44 crystals that are bonded in three dimensions, it lay typically 13% above single crystals' measured values and 50% above polycrystals', and one in ten was off by a factor of 2."}, "notes": ["The conductivity is a mean over directions, for the perfect lattice as it is at 0 K, whether or not that survives to this temperature.", "The force constants were fitted to the forces in 70 randomly displaced supercells, with Born charges found by perturbation theory in our DFT code with r²SCAN.", "The strongest bonds set the cubic forces' share, which says little of a loosely held atom.", "The carriers' medians are weighted by the heat that each mode carries, and that of the free path needn't be the product of the other two. These medians follow whichever modes still carry the heat, so more scattering can raise them.", "Branches are counted from the lowest at each wavevector.", "The phonons' mesh has 375 wavevectors, and a listed mode's share of the heat is that of all its equivalent wavevectors together. The modes nearest Γ also stand for the longer waves that the mesh misses, so their shares, and those of the lowest frequencies, depend on the mesh.", "Tunnelling between branches is in the conductivity, and is left out of the shares of the heat and of the medians.", "The 4f levels of Tm, which scatter phonons and hold heat in a real crystal, are left out.", "An element's sites are numbered in the order in which the structure lists them.", "Wavevectors q are in the reciprocal axes of the conventional cell. After ≡ comes the shortest equivalent one.", "Our tests of these vibrations against measurement had no crystal with a partly filled 4f shell in the core.", "The remaining notes are on the crystal's structure and ground state.", "Tm is calculated as trivalent, with its 4f electrons held in the core, so their moment and levels are left out. Its PAW file is pslibrary's, regenerated with an added f projector that was set by agreement with VASP.", "Tm's empty 4f level may really lie below the conduction band, and narrow the gap.", "The gap in r²SCAN is usually too narrow, unless a real 4f level lies inside it."], "structure": {"cell": {"a": 9.261, "c": 7.19}, "sites": [["Tm", "3a", 0, 0, 0], ["Al", "9d", 0.4445, 0, 0], ["B", "3b", 0, 0, 0.5], ["B", "9e", 0.5562, 0, 0.5], ["O", "9e", 0.1488, 0, 0.5], ["O", "9e", 0.408, 0, 0.5], ["O", "18f", 0.0327, 0.8173, 0.186]], "relaxed_in": "r²SCAN", "starting_structure": "a measured one from the Crystallography Open Database"}, "values": {"conductivity_W_per_m_K": 9.3, "conductivity_by_axis_W_per_m_K": {"a": 9.2, "b": 9.2, "c": 9.6}, "isotopically_pure_conductivity_W_per_m_K": 9.4, "conductivity_in_100_nm_grains_W_per_m_K": 7.2, "conductivity_by_axis_within_one_100_nm_grain_W_per_m_K": {"a": 7.2, "b": 7.2, "c": 7.3}, "frequency_below_which_heat_is_carried_in_100_nm_grains_cm-1": {"50%": 143, "90%": 335}, "percent_of_heat_by_the_lowest_three_branches_in_100_nm_grains": 38, "lattice_thermal_diffusivity_mm2_per_s": 3.4, "isochoric_heat_capacity_MJ_per_m3_K": 2.71, "heat_carriers": {"median_free_path_nm": 18, "median_speed_km_per_s": 3.2, "median_lifetime_ps": 5.5, "percent_of_heat_capacity_that_carries_half_the_heat": 3.6}, "frequency_below_which_heat_is_carried_cm-1": {"50%": 114, "90%": 310}, "percent_of_heat_by_frequency_cm-1": {"0 to 50": 14, "50 to 100": 32, "100 to 150": 15, "150 to 200": 15, "200 to 250": 7, "250 to 300": 6, "300 to 350": 4, "350 to 400": 1, "400 to 450": 2, "over 450": 4}, "percent_of_heat_by_branch": {"1": 18, "2": 18, "3": 12, "4": 12, "5": 10, "6": 7, "7 to 60": 22}, "modes_that_carry_the_most_heat": [{"branch": 2, "at": "q = (1/5, 0, 0)", "equivalent_wavevectors": 6, "frequency_cm-1": 42, "speed_km_per_s": 4.7, "lifetime_ps": 33, "percent_of_heat": 5.1}, {"branch": 1, "at": "q = (1/5, 0, 0)", "equivalent_wavevectors": 6, "frequency_cm-1": 33, "speed_km_per_s": 3.9, "lifetime_ps": 40, "percent_of_heat": 4.2}, {"branch": 3, "at": "q = (1/5, 0, 0)", "equivalent_wavevectors": 6, "frequency_cm-1": 69, "speed_km_per_s": 5.5, "lifetime_ps": 14, "percent_of_heat": 3.1}, {"branch": 3, "at": "q = (0, 0, 1/5)", "equivalent_wavevectors": 2, "frequency_cm-1": 67, "speed_km_per_s": 5.6, "lifetime_ps": 27, "percent_of_heat": 2.5}, {"branch": 2, "at": "q = (1/5, 0, 1/5)", "equivalent_wavevectors": 6, "frequency_cm-1": 56, "speed_km_per_s": 3.2, "lifetime_ps": 24, "percent_of_heat": 1.7}, {"branch": 3, "at": "q = (0, 1/5, 1/5)", "equivalent_wavevectors": 6, "frequency_cm-1": 84, "speed_km_per_s": 4.6, "lifetime_ps": 12, "percent_of_heat": 1.6}, {"branch": 1, "at": "q = (1/5, 0, 1/5)", "equivalent_wavevectors": 6, "frequency_cm-1": 45, "speed_km_per_s": 3.0, "lifetime_ps": 24, "percent_of_heat": 1.5}, {"branch": 2, "at": "q = (0, 0, 1/5)", "equivalent_wavevectors": 2, "frequency_cm-1": 39, "speed_km_per_s": 3.8, "lifetime_ps": 34, "percent_of_heat": 1.5}], "heat_capacity_weighted_anharmonic_linewidth_percent_of_frequency": 1.1, "cubic_forces_at_classical_thermal_displacements_percent_of_harmonic": 11, "four_phonon_percent_of_heat_carrying_phonons_scattering": 7, "tunnelling_percent_of_conductivity": 7}, "ground_state": {"method": "r²SCAN", "program": "our DFT code", "energy_above_hull_meV_per_atom": 0, "magnetic_order_without_4f_moments": "none"}, "notes_on_the_results": {"notes": ["The conductivity would be 7% higher without four-phonon scattering, and 1% lower in the relaxation-time approximation.", "Our own correction for the longest sound waves, which phono3py's mesh samples poorly, gives 10% of the conductivity.", "The grains' walls are taken to scatter every phonon. The conductivity in grains includes 0.63 W/(m K) of tunnelling, which was calculated again with the walls' scattering added to the modes' widths. The values by axis within one grain include tunnelling.", "Tunnelling isn't calculated again for the mean values without four-phonon scattering and with one isotope of each element, but is held at 0.62 W/(m K).", "By the fitted force constants, the lowest optical mode at Γ is 77 cm⁻¹, with 45% of its kinetic energy on Tm and 43% on O (24% on O2 and 14% on O3); and the lowest mode of the waves that double the cell, at q = (0, 1/2, 1) ≡ (1/2, 1/2, 0), is 67 cm⁻¹, moving the atoms mostly perpendicular to c, with 81% of its kinetic energy on Tm and 15% on O (11% on O3). A mode can be low because its atoms are heavy, so these shares needn't show which atom is held most loosely.", "A separate calculation of its harmonic spectrum, by frozen waves, found no imaginary mode at its own wavevectors."]}, "run_times": {"this_property": ["Drawing of randomly displaced supercells: 2 s on 4 vCPUs (AMD EPYC).", "Our DFT code, r²SCAN single point, 12 runs: from 15 s (80 atoms, 3 k-points) to 23 s (60 atoms, 2×2×2 k-mesh) on 4 vCPUs (AMD EPYC), summing to 3.7 min.", "Our DFT code, r²SCAN single point, 62 runs: from 5 s (100 atoms, 4 k-points) to 21 s (100 atoms, 9 k-points) on 16 vCPUs, summing to 11 min.", "Our DFT code, r²SCAN DFPT permittivity and Born charges with their ground state (20 atoms, 4×4×4 k-mesh): 51 s on 16 vCPUs (AMD EPYC).", "phono3py and FourPhonon, phonon Boltzmann transport with three-phonon scattering and randomly sampled four-phonon processes, after a fit of force constants to given forces (20 atoms, 375 three-phonon q-points): 4.0 min on 16 vCPUs (AMD EPYC).", "Together these used 4.6 vCPU-hours."]}}